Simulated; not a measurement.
{"formula": "CaBe2As2", "space_group": "P-3m1", "property": "surface energy and band edges", "of": {"face": "(1 0 -1 2)", "termination": "As, with Be at 0.34 Å beneath it as cut"}, "method": {"name": "r²SCAN on a slab, with HSE06 for the band edges that are marked so", "program": "dft", "known_error": "In our tests on ten faces, ionisation energies were on average 0.4 eV off in HSE06 and 0.8 in r²SCAN, and up to 1.1 and 1.7 too low (MgO), and seven faces' affinities 0.3 and 0.4 eV off on average, and up to 0.9 and 1.2; the surface energy is untested."}, "notes": ["The band edges are the crystal's own, and leave out the face's states in the gap.", "The cut breaks 10.8 Be–As (2.33 Å) and 5.4 Ca–As (2.94 Å) bonds per nm², for the two new faces together.", "The slab is bare and stoichiometric. A learned potential (PET-OMat) chose its cut and starting positions, from which r²SCAN relaxed it, with its middle held. A reconstruction may have been missed."], "structure": {"cell": {"a": 3.873, "c": 6.788}, "sites": [["Ca", "1a", 0, 0, 0], ["Be", "2d", "1/3", "2/3", 0.3766], ["As", "2d", "1/3", "2/3", 0.7193]], "relaxed_in": "r²SCAN", "starting_structure": "a calculated one from the Materials Project", "slab": {"atoms": 45, "thickness_A": 21.5, "surface_cell": {"a": 3.87, "b": 9.54, "gamma": 90.0}}}, "values": {"surface_energy_J_per_m2": 0.7, "ionisation_energy_eV": 4.35, "electron_affinity_eV": 3.38, "ionisation_energy_hse06_eV": 4.52, "electron_affinity_hse06_eV": 3.26, "gap_at_face_eV": 0.78, "empty_surface_states_below_conduction_bottom_eV": 0.2, "tensile_surface_stress_averaged_over_directions_N_per_m": 0.4, "outer_atoms_move_out_from_slab_middle_A": {"As": 0.01}}, "ground_state": {"method": "r²SCAN", "program": "dft", "energy_above_hull_meV_per_atom": 0, "magnetic_order": "none"}, "notes_on_the_results": {"notes": ["The remaining notes are on the crystal's structure and ground state.", "At its size, the gap in r²SCAN is typically 20 to 40% too narrow, by our tests, and can be under half the real one."]}, "run_times": {"this_property": ["The learned potential PET-OMat, first guess at the structure, which DFT may not use (5 atoms): 8 s on 4 vCPUs (Intel Xeon).", "The learned potential PET-OMat, screening and relaxations of candidate slabs, 3 runs (at most 128 atoms): from 16 s (1 face) to 2.0 min (12 faces) on 16 vCPUs, summing to 2.9 min.", "r²SCAN relaxation in a fixed cell, 3 runs (cell with vacuum): from 9 s (10 atoms, 36 k-points, 4 steps) to 37 s (25 atoms, 18 k-points, 4 steps) on 4 vCPUs (AMD EPYC), summing to 58 s.", "r²SCAN relaxation in a fixed cell, 3 runs (18 k-points, cell with vacuum): from 18 s (30 atoms, 5 steps) to 22 s (45 atoms, 3 steps) on 16 vCPUs (AMD EPYC), summing to 59 s.", "r²SCAN single point, 9 runs: from 4 s (10 atoms, 25 k-points, cell with vacuum) to 83 s (25 atoms, 32 k-points, cell with vacuum) on 4 vCPUs, summing to 2.8 min.", "r²SCAN single point, 3 runs (cell with vacuum): from 14 s (30 atoms, 24 k-points) to 26 s (35 atoms, 32 k-points) on 16 vCPUs (AMD EPYC), summing to 64 s.", "r²SCAN single point with band energies, 2 runs (cell with vacuum): 47 s (35 atoms, 32 k-points, bands at 32 k-points) and 60 s (45 atoms, 24 k-points, bands at 21 k-points) on 16 vCPUs (AMD EPYC).", "r²SCAN single point with band energies, 3 runs: from 4 s (5 atoms, 196 k-points, bands at 1 k-point) to 14 s (15 atoms, 64 k-points, bands at 16 k-points, cell with vacuum) on 4 vCPUs (AMD EPYC), summing to 22 s.", "HSE06 single point with band energies (5 atoms, 196 k-points, bands at 1 k-point): 15 s on 16 vCPUs (Intel Xeon).", "HSE06 single point, 3 runs (cell with vacuum): from 10 s (10 atoms, 25 k-points) to 58 s (30 atoms, 10 k-points) on 16 vCPUs (AMD EPYC), summing to 1.8 min.", "Together these used 2.6 vCPU-hours.", "These runs were for 3 cuts of its faces together."]}}